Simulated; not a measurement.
{"formula": "Ho2ReB6", "space_group": "Pbam", "property": "orbital make-up of the electronic states", "method": {"name": "r²SCAN, with Löwdin's projections of the states", "program": "our DFT code", "known_error": "In our tests on 61 crystals, our DFT code and VASP agreed within 0.05 eV on a centre and 1 point on a share nine times in ten, but another choice of orbitals often changes a share by 10 to 60% of itself, and typically moves a centre by 0.1 eV, or by 0.3 for an early metal's d and 0.7 for a metal's p."}, "notes": ["Our DFT code projects the states on free atoms' orbitals, made orthogonal by Löwdin's method, and our own script averages over energy, so counts and shares are approximate.", "A shell's centre is the mean energy of the middle 80% of its filled states, over all its element's atoms, and its marks are the means around their 10% and 90% points. Its count includes its share of the bonds, so a formally empty shell has one too.", "Energies are from the Fermi level, and states are counted down to −12 eV, or −17 for Ho 5d and B 2p. A shell may have gaps between its marks, so its centre is a mean and needn't be a level. Weight in a distant band can pull a mark far out, and the centre too.", "Densities of states are of both spins, and are converged to about 5%, except beside narrow peaks and in dips. Those at the Fermi level are averaged over about 0.1 eV, so beside a steep edge they take in its tail.", "The rest of the states lies in shells that aren't named, such as most elements' outer s, or in no orbital, as between the atoms. Most metals' empty p shells aren't projected on, so their neighbours' counts and shares take in part of that weight.", "The d shell of Ho is wide enough to take in part of the neighbours' states, so its weight in the filled states and at the Fermi level can be too high.", "These states are calculated without spin–orbit coupling, which would split Re 5d.", "The remaining notes are on the crystal's structure and ground state.", "Ho is calculated as trivalent, with its 4f electrons held in the core, so their moment and levels are left out. Its PAW file is pslibrary's, regenerated with an added f projector that was set by agreement with VASP.", "The ground state's values with spin–orbit coupling are our DFT code's without it, plus the changes that VASP finds in r²SCAN, since our DFT code can't add it with our PAW files that hold 4f electrons in the core."], "values": {"filled_shells": {"Ho 5d": {"electrons_per_atom": 2.1, "centre_eV": -3.49, "lower_mark_eV": -9.1, "upper_mark_eV": -0.7}, "Re 5d": {"electrons_per_atom": 5.7, "centre_eV": -2.53, "lower_mark_eV": -6.7, "upper_mark_eV": -0.4}, "B 2p": {"electrons_per_atom": 2.5, "centre_eV": -3.89, "lower_mark_eV": -8.5, "upper_mark_eV": -1.2}}, "states_at_the_fermi_level_per_eV_per_atom": 0.19, "mean_states_per_eV_per_atom_in_ranges_from_the_fermi_level": {"−1.5 to 0 eV": 0.37, "−0.3 to 0 eV": 0.31, "0 to 0.3 eV": 0.13, "0 to 1.5 eV": 0.11}, "shares_at_the_fermi_level_percent": {"Re 5d": 48, "B 2p": 30, "Ho 5d": 18, "the rest": 4}, "states_at_the_fermi_level_per_eV_per_atom_of_its_element": {"Ho 5d": 0.15, "Re 5d": 0.8, "B 2p": 0.083}}, "structure": {"cell": {"a": 9.133, "b": 11.5, "c": 3.661}, "sites": [["Ho", "4g", 0.0574, 0.1303, 0], ["Ho", "4g", 0.1765, 0.414, 0], ["Re", "4g", 0.1383, 0.6792, 0], ["B", "4h", 0.0179, 0.2882, 0.5], ["B", "4h", 0.0531, 0.5671, 0.5], ["B", "4h", 0.1, 0.972, 0.5], ["B", "4h", 0.1306, 0.8144, 0.5], ["B", "4h", 0.2084, 0.2349, 0.5], ["B", "4h", 0.2489, 0.5815, 0.5]], "relaxed_in": "r²SCAN", "starting_structure": "a calculated one from the Materials Project"}, "ground_state": {"method": "r²SCAN", "program": "our DFT code", "energy_above_hull_meV_per_atom": 0, "magnetic_order_without_4f_moments": "none"}, "notes_on_the_results": {"notes": ["Within 1.5 eV of the Fermi level the density of states, per eV and atom and averaged over about 0.1 eV, is highest (0.48) at the lower end of that range. Within 1.5 eV of the Fermi level it is lowest (0.078) at +0.95 eV."]}, "run_times": {"this_property": ["Our DFT code, r²SCAN single point with density of states (36 atoms, 120 k-points, 864-point k-mesh for the density of states): 99 s on 16 vCPUs (AMD EPYC)."]}}